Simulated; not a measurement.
{"formula": "RbLi2SbI6", "space_group": "R-3", "property": "refractive index and optical absorption", "method": {"name": "r²SCAN+rVV10 by independent particles, moved to HSE06's gap, without excitons, local fields, phonons or spin–orbit coupling", "program": "dft", "known_error": "In our tests on 54 crystals with direct gaps over 1.2 eV, it missed the refractive index measured below the gap by 3% on average, while Abbe numbers were about a quarter too high, and absorption near the edge was often only half the measured."}, "notes": ["The onsets share the error of HSE06's gap. In our tests on 31 oxides and halides of Zn, Cd, Ga, In, Ge, Sn or Sb, HSE06's gap was nearly always narrower than the measured one, by 0.55 eV on average.", "Coordinates of k are in the reciprocal axes of the conventional cell.", "The remaining notes are on the crystal's structure and ground state.", "The gap of a halide in r²SCAN+rVV10 is typically 25 to 35% too narrow, by our tests.", "With spin–orbit coupling a gap in r²SCAN+rVV10 is usually too narrow, so it needn't be nearer the real one than the gap without."], "caution": "Some of these results are doubtful; see the notes after them.", "structure": {"cell": {"a": 7.439, "c": 25.842}, "sites": [["Rb", "3a", 0, 0, 0], ["Li", "6c", 0, 0, 0.1669], ["Sb", "3b", 0, 0, 0.5], ["I", "18f", -0.002, 0.3252, 0.7673]], "relaxed_in": "r²SCAN+rVV10", "starting_structure": "a calculated one from the Alexandria database"}, "values": {"refractive_index_at_long_wavelengths": 2.16, "electronic_permittivity": 4.65, "refractive_index_at_589_nm": 2.34, "refractive_index_at_589_nm_by_polarisation": {"across c": 2.37, "along c": 2.26}, "birefringence_at_long_wavelengths": 0.076, "birefringence_at_589_nm": 0.113, "abbe_number": 7.5, "onset_of_direct_absorption_at_1_per_μm_eV": 3.36, "onset_above_band_gap_eV": 0.08, "onset_of_direct_absorption_at_10_per_μm_eV": 3.37, "direct_absorption_at_589_nm_per_μm": 0, "efficiency_of_an_ideal_solar_cell_0.5_μm_thick_by_direct_absorption_percent": 1.9}, "ground_state": {"method": "r²SCAN+rVV10", "program": "dft", "energy_above_hull_meV_per_atom": 33, "magnetic_order": "none"}, "notes_on_the_results": {"notes": ["Every transition is moved up by 0.42 eV, which makes the least direct gap 3.36 eV, as in HSE06. The band gap in HSE06 is 3.28 eV, and without phonons nothing is absorbed between the two.", "The transition across r²SCAN+rVV10's least direct gap, at a point near k = (0.24, 0.02, 0.95), is allowed: its Kane energy 2|p|²/m is 1.35 eV, as a mean over polarisations (1.7 across c and 0.54 along c). Another strong transition lies only 0.12 eV higher, and isn't counted.", "Up to 10 eV, the mean ε₂, smoothed by 0.1 eV, has peaks of 10 at 3.6 eV, 8.7 at 4.6 eV and 6.2 at 7.6 eV.", "Spin–orbit coupling, which is left out, narrows the least direct gap by 0.31 eV, and may move the onsets by as much. A solar cell's efficiency could be far from this one."]}, "run_times": {"this_property": ["HSE06 single point with band energies (10 atoms, 25 k-points, bands at 5 k-points): 42 s on 16 vCPUs (Intel Xeon).", "r²SCAN+rVV10 single point with independent-particle optics (10 atoms, 50 k-points, 135 bands, k·p interpolation between the k-points): 1.7 min on 4 vCPUs (Intel Xeon).", "r²SCAN+rVV10 single point with independent-particle optics (10 atoms, 50 k-points, 1 k-point for the optics, 27 empty bands): 55 s on 4 vCPUs (Intel Xeon).", "Together these used 22 vCPU-minutes."]}}